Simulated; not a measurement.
{"reaction": "[Y(H₂PO₄)(H₂O)₇]²⁺ + H₂PO₄⁻ ⇌ [Y(H₂PO₄)₂(H₂O)₆]⁺ + H₂O", "what": "Binding of H₂PO₄⁻, to give Y(III) with 2 × phosphate, at a net charge of +1", "ligand": {"name": "phosphate", "as_a_neutral_molecule": "H₃PO₄", "SMILES_without_its_movable_protons,_and_with_its_donors_numbered": "[O-:1]P([O-:2])([O-:3])=[O:4]"}, "about": "An equilibrium in water at 25 °C and infinite dilution, of the sort that decides what wet etches, cleans and polishes dissolve and keep in solution. A complex here has one central atom, and is given in its lowest form found, with whatever number of bound waters that has. Ions and ligands are crossed to fill series, so many of these species would really precipitate, polymerise or react further, or form too slowly to be seen, and none of that is considered.", "series": ["Binding of H₂PO₄⁻, to give M(III) with 2 × phosphate, at a net charge of +1", "Binding of L, with a charge of −1, to give Y(III) with 2 × L, at a net charge of +1", "Binding of H₂PO₄⁻, to give Y(III) with n × phosphate, at a net charge of +3 − n"], "method": {"solvent": "There are two models of the water, both inside a continuum. The fuller one gives each solute 12 explicit outer waters, beyond any that are bound to its centre. The other has no outer waters. The continuum has no hydrogen bonds, and hydrates small or highly charged ions too weakly, so without outer waters a reaction that neutralises charge is often too favourable by many powers of ten.", "structures": "The learned potential OrbMol-v2, with a cheap continuum and corrections from DFT, searched the number of bound waters, the donors, the protons' places, the shape and the conformation. The lowest forms were then relaxed in B3LYP-D4 by PySCF, in C-PCM water with SMD's radii, with def2-SVP on H to F, def2-TZVP on heavier atoms (less the main groups' f functions), and diffuse functions on N, chalcogens and halogens. They were ranked by their free energy in ωB97M-V, the main method, less 8 kJ/mol for each bound water, which is our estimate of its gain from outer waters. The lowest was given outer waters, as were any close second and any likely form with one or two more bound waters, which may last only among outer ones. The lowest of those was then taken, by that method and the potential's vibrations, or by DFT's own where those were in doubt. It's used in every method. The model with no outer waters uses the form from which that cluster was begun, which needn't be its own lowest. Except under its clusters, a species is described below as it is with no outer waters.", "outer_waters": "The learned potential searched about 250 arrangements of the outer waters on that form, and B3LYP-D4 relaxed the whole of the likeliest cluster in which the solute keeps its protons and ligands. Its vibrations are from one-sided differences of DFT's forces, less the potential's estimate of their anharmonic error. A solute X has the chemical potential of X(H₂O)₁₂, less that of (H₂O)₁₂ at a twelfth of the liquid's concentration. One minimum so stands for the liquid's many arrangements. Bound waters may come off as it relaxes, which leaves more than 12 outer ones, and those further ones are subtracted at water's own chemical potential. The solute's conformation isn't searched again among the waters, so it may keep an inner hydrogen bond that they would really open. A free ligand, or an ion with only water's ligands, usually has the mean of two or three independent searches. Any CCSD(T) value with outer waters is ωB97M-V's, plus what CCSD(T) changes in the reaction without them, in which each proton is for this counted as H₃O⁺ less H₂O. There is none if a species has another form among the waters.", "free_energies": "All methods share the terms for nuclear motion: a rigid rotor with B3LYP-D4's unscaled harmonic vibrations, from differences of its forces, with Grimme's free-rotor entropy for modes under about 100 cm⁻¹. Small imaginary wavenumbers, which waters' nearly free turns often give, count as real. The terms include the spin's multiplicity and the symmetry number, which for a complex and its clusters is that of its donors on the nearest ideal polyhedron, halved if it's chiral and its ligand isn't. A linear complex has the whole molecule's, if that is larger. Other forms, conformers and orbital degeneracy aren't counted. Solutes are at 1 mol/L, and water is the pure liquid.", "energies": "Final energies are single points by PySCF, in the def2-TZVPD basis with density fitting, in SMD's continuum of water at 25 °C, with SMD18's radii for Br and I and at least 2 Å for each metal. Elements past Kr have def2's scalar-relativistic core potentials, and there is no other relativity, no spin–orbit coupling and no counterpoise correction. The second continuum is C-PCM, with 1.2 times the van der Waals radii (1.32 Å for H, and at least 2.4 Å for metals) and no surface tensions. The values in a vacuum are on the same structures. There most ions with two or more negative charges don't bind their last electrons, which only the basis holds in.", "water": "With outer waters, a water molecule's chemical potential is the step from (H₂O)₁₂ to (H₂O)₁₃, by the means of about 16 searches of each. Without them, it's that of one molecule in the continuum, at 55.34 mol/L.", "properties": "Charges, spins and Wiberg's bond orders are of ωB97M-V's orbitals in SMD, in intrinsic atomic orbitals that are built on the free atoms' Hartree–Fock orbitals. The frontier levels are that calculation's too, where the lowest empty one is often a diffuse state, and the dipole is about the centre of mass.", "tests": "Of 464 species that were searched again with twice the starts, 13 came out over 14 kJ/mol lower with outer waters, which is 2.5 powers of ten in a constant, and 13 as much higher. The largest fall was 25 kJ/mol. Of 925 searches of outer waters on ions that had several, 1 ended over 25 kJ/mol above their middle one, or the lower of two. Such a stray is left out, but wouldn't be noticed in a complex with a ligand, which nearly always has only one. In 189 reactions with no outer waters, ωB97M-V/def2-QZVPPD was 2.9 kJ/mol from the main method on average (4.2% of their free energies' mean size). In 189 reactions with no outer waters, ωB97M-V by Psi4 was 0.9 kJ/mol from the main method on average (1.3% of their free energies' mean size).", "runs": "The runs below include those on rival forms, whose warnings needn't apply to the forms that are used."}, "results": [{"model": "with 12 outer waters", "equation": "[Y(H₂PO₄)(H₂O)₇]²⁺ + H₂PO₄⁻ ⇌ [Y(H₂PO₄)₂(H₂O)₆]⁺ + H₂O", "known_error": "Against 553 binding constants that were measured, or follow from measured constants, ωB97M-V's values with 12 outer waters were 2.5 powers of ten off on average (50% of their mean size), with a mean error of +1.8. The other methods' average misses were: PBE0-D3(BJ) 3.3, r²SCAN-D4 2.9, CCSD(T) 2.5 (on 131). Between like-charged cases that differ only in the ion or the ligand, the 2741 changes were off by 67% of their measured mean size, and 92% of the 1754 of a power of ten or more had the right sign. Within one oxidation state, the 2708 changes were off by 67% of their measured mean size, and 92% of the 1736 of a power of ten or more had the right sign. The check of ωB97M-V, whose marks were 2 powers of ten, 50% and 85%, was missed. For the 270 with a ligand that we class, like this one, as binding by one donor, the mean error was +0.3, with a standard deviation of 1.9. For the 137 with this case's charges, the mean error was +1.3, with a standard deviation of 2.0. For the 5 with this ion, the mean error was +0.7, with a standard deviation of 1.1. For the 30 with this ligand, the mean error was −0.5, with a standard deviation of 2.0.", "scatter": "Independent searches of one solute's outer waters scatter by about 6 kJ/mol, which here is a standard deviation of about 1.5 in the value.", "log₁₀ K of binding": {"ωB97M-V": 2.2, "PBE0-D3(BJ)": 2.2, "r²SCAN-D4": 2.1}, "agreement": "The 3 methods agree in sign, and span 0.1, or 5% of ωB97M-V's value. They share the structures and the model of the water, whose errors aren't in that spread."}, {"model": "with no outer waters", "equation": "[Y(H₂PO₄)(H₂O)₇]²⁺ + H₂PO₄⁻ ⇌ [Y(H₂PO₄)₂(H₂O)₆]⁺ + H₂O", "known_error": "Against 553 binding constants that were measured, or follow from measured constants, ωB97M-V's values with no outer waters were 9.3 powers of ten off on average (185% of their mean size), with a mean error of +9.3. The other methods' average misses were: PBE0-D3(BJ) 10.0, r²SCAN-D4 10.1, LC-ωPBE-D3(BJ) 10.4, CCSD(T) 9.1 (on 188). Between like-charged cases that differ only in the ion or the ligand, the 2741 changes were off by 121% of their measured mean size, and 93% of the 1754 of a power of ten or more had the right sign. Within one oxidation state, the 2708 changes were off by 120% of their measured mean size, and 93% of the 1736 of a power of ten or more had the right sign. The check of ωB97M-V, whose marks were 2 powers of ten, 50% and 85%, was missed. For the 270 with a ligand that we class, like this one, as binding by one donor, the mean error was +6.9, with a standard deviation of 5.1. For the 137 with this case's charges, the mean error was +7.7, with a standard deviation of 4.2. For the 5 with this ion, the mean error was +8.9, with a standard deviation of 4.3. For the 30 with this ligand, the mean error was +6.5, with a standard deviation of 3.8.", "log₁₀ K of binding": {"ωB97M-V": 8.6, "PBE0-D3(BJ)": 9.3, "r²SCAN-D4": 9.3, "LC-ωPBE-D3(BJ)": 9.3}, "agreement": "The 4 methods agree in sign, and span 0.7, or 8% of ωB97M-V's value. They share the structures and the model of the water, whose errors aren't in that spread.", "in_another_continuum": {"ωB97M-V in C-PCM": 13.0}}], "free_energy's_parts_kJ_per_mol": {"ωB97M-V energy in a vacuum": -820.4, "ωB97M-V SMD solvation": 739.7, "B3LYP-D4 nuclear motion, with spin and symmetry": 31.7, "total with no outer waters": -49.0, "ωB97M-V change to the model with outer waters": 36.5, "total with 12 outer waters": -12.6}, "species": [{"species": "[Y(H₂PO₄)(H₂O)₇]²⁺", "spin": "singlet", "coordination_number": 8, "shape": "square antiprismatic", "bonds_to_the_centre": [{"donor": "phosphoryl O of H₂PO₄", "B3LYP-D4_lengths_Å": [2.289], "ωB97M-V_bond_orders": [0.44]}, {"donor": "H₂O", "B3LYP-D4_lengths_Å": [2.404, 2.406, 2.406, 2.422, 2.424, 2.425, 2.441], "ωB97M-V_bond_orders": [0.32, 0.31, 0.31, 0.3, 0.31, 0.31, 0.3]}], "ωB97M-V_charges_e": {"Y": 1.47, "H₂PO₄": -0.61, "H₂O, on average": 0.16}, "the_ligands'_movable_protons_are_on": {"phosphoryl O": 2}, "most_positive_proton": {"on": "O", "ωB97M-V_charge_e": 0.439, "B3LYP-D4_bond_length_Å": 0.973}, "ωB97M-V_levels_eV": {"highest filled": -10.897, "lowest empty": 0.319}, "ωB97M-V_dipole_D": 18.97, "ωB97M-V_SMD_solvation_energy_kJ_per_mol": -944.8, "B3LYP-D4_zero_point_energy_kJ_per_mol": 548.2, "symmetry_number": 1, "searched": {"relaxations by the learned potential": 220, "constitutions ranked by DFT": 30, "forms that DFT began to relax": 9}, "other_forms": [{"form": "[Y(H₂PO₄)(H₂O)₈]²⁺", "spin": "singlet", "shape": "tricapped trigonal prismatic", "donors": {"phosphoryl O of H₂PO₄": 1, "H₂O": 8}, "the_ligands'_movable_protons_are_on": {"phosphoryl O": 2}, "free_energy_above_it_with_no_outer_waters_kJ_per_mol": {"ωB97M-V": 11.7, "PBE0-D3(BJ)": 16.9, "r²SCAN-D4": 10.2, "LC-ωPBE-D3(BJ)": 18.7}}, {"form": "[Y(H₂PO₄)(H₂O)₆]²⁺", "spin": "singlet", "shape": "capped trigonal prismatic", "donors": {"phosphoryl O of H₂PO₄": 1, "H₂O": 6}, "the_ligands'_movable_protons_are_on": {"phosphoryl O": 2}, "free_energy_above_it_with_no_outer_waters_kJ_per_mol": {"ωB97M-V": 3.4, "PBE0-D3(BJ)": -2.5, "r²SCAN-D4": 4.8, "LC-ωPBE-D3(BJ)": -2.1}}], "forms_compared_with_outer_waters": {"about": "Each is from its own search, and as DFT left it. Their free energies are by ωB97M-V and the learned potential's vibrations, and are unsure by about 10 kJ/mol. ", "forms": [{"form": "[Y(H₂PO₄)(H₂O)₇]²⁺", "spin": "singlet", "shape": "dodecahedral", "donors": {"phosphoryl O of H₂PO₄": 1, "H₂O": 7}, "the_ligands'_movable_protons_are_on": {"phosphoryl O": 2}, "free_energy_kJ_per_mol": 0}, {"form": "[Y(H₂PO₄)(H₂O)₈]²⁺", "spin": "singlet", "shape": "capped square antiprismatic", "donors": {"phosphoryl O of H₂PO₄": 1, "H₂O": 8}, "the_ligands'_movable_protons_are_on": {"phosphoryl O": 2}, "free_energy_kJ_per_mol": 16}]}, "its_clusters_with_outer_waters": [{"hydrogen_bonds_given_to_the_outer_waters": 12, "hydrogen_bonds_taken_from_them": 4, "ωB97M-V_charge_on_them_e": 0.69, "B3LYP-D4_bonds_to_the_centre_Å": {"phosphoryl O of H₂PO₄": [2.256], "H₂O": [2.416, 2.433, 2.433, 2.436, 2.44, 2.441, 2.454]}, "ωB97M-V_chemical_potential_less_that_with_no_outer_waters_kJ_per_mol": -36.5}]}, {"species": "H₂PO₄⁻", "spin": "singlet", "the_ligands'_movable_protons_are_on": {"phosphoryl O": 2}, "most_positive_proton": {"on": "O", "ωB97M-V_charge_e": 0.425, "B3LYP-D4_bond_length_Å": 0.972}, "ωB97M-V_most_negative_donor's_charge_e": -1.15, "ωB97M-V_levels_eV": {"highest filled": -10.237, "lowest empty": 0.925}, "ωB97M-V_dipole_D": 7.3, "ωB97M-V_SMD_solvation_energy_kJ_per_mol": -314.3, "B3LYP-D4_zero_point_energy_kJ_per_mol": 95.9, "symmetry_number": 1, "searched": {"relaxations by the learned potential": 176, "constitutions ranked by DFT": 1, "forms that DFT began to relax": 2}, "its_clusters_with_outer_waters": [{"hydrogen_bonds_given_to_the_outer_waters": 2, "hydrogen_bonds_taken_from_them": 7, "ωB97M-V_charge_on_them_e": -0.21, "ωB97M-V_chemical_potential_less_that_with_no_outer_waters_kJ_per_mol": -25.5}, {"hydrogen_bonds_given_to_the_outer_waters": 2, "hydrogen_bonds_taken_from_them": 8, "ωB97M-V_charge_on_them_e": -0.24, "ωB97M-V_chemical_potential_less_that_with_no_outer_waters_kJ_per_mol": -30.9}, {"hydrogen_bonds_given_to_the_outer_waters": 2, "hydrogen_bonds_taken_from_them": 6, "ωB97M-V_charge_on_them_e": -0.21, "ωB97M-V_chemical_potential_less_that_with_no_outer_waters_kJ_per_mol": -27.9}]}, {"species": "[Y(H₂PO₄)₂(H₂O)₆]⁺", "spin": "singlet", "coordination_number": 8, "shape": "square antiprismatic", "bonds_to_the_centre": [{"donor": "phosphoryl O of H₂PO₄", "B3LYP-D4_lengths_Å": [2.305, 2.341], "ωB97M-V_bond_orders": [0.42, 0.39]}, {"donor": "H₂O", "B3LYP-D4_lengths_Å": [2.4, 2.417, 2.421, 2.433, 2.434, 2.435], "ωB97M-V_bond_orders": [0.32, 0.3, 0.3, 0.3, 0.29, 0.3]}], "ωB97M-V_charges_e": {"Y": 1.43, "H₂PO₄, on average": -0.66, "H₂O, on average": 0.15}, "the_ligands'_movable_protons_are_on": {"phosphoryl O": 4}, "most_positive_proton": {"on": "O", "ωB97M-V_charge_e": 0.44, "B3LYP-D4_bond_length_Å": 0.973}, "ωB97M-V_levels_eV": {"highest filled": -10.744, "lowest empty": 0.412}, "ωB97M-V_dipole_D": 24.18, "ωB97M-V_SMD_solvation_energy_kJ_per_mol": -488.7, "B3LYP-D4_zero_point_energy_kJ_per_mol": 588.3, "symmetry_number": 1.0, "searched": {"relaxations by the learned potential": 308, "constitutions ranked by DFT": 32, "forms that DFT began to relax": 9}, "other_forms": [{"form": "[Y(H₂PO₄)₂(H₂O)₅]⁺", "spin": "singlet", "shape": "dodecahedral", "donors": {"phosphoryl OH of H₂PO₄": 1, "phosphoryl O of H₂PO₄": 2, "H₂O": 5}, "the_ligands'_movable_protons_are_on": {"phosphoryl O, bound to the centre": 1, "phosphoryl O": 3}, "free_energy_above_it_with_no_outer_waters_kJ_per_mol": {"ωB97M-V": 14.1, "PBE0-D3(BJ)": 13.4, "r²SCAN-D4": 17.1, "LC-ωPBE-D3(BJ)": 10.2}}], "B3LYP-D4_harmonic_wavenumbers_cm⁻¹": "39 44 57 78 82 87 100 107 113 120 125 129 136 138 141 151 160 162 165 171 182 189 193 202 216 227 239 246 260 270 277 286 290 305 315 335 345 364 366 370 373 389 397 460 472 476 477 486 486 495 504 516 520 533 555 633 752 826 842 860 869 873 896 1000 1006 1033 1059 1111 1129 1167 1260 1554 1558 1566 1567 1593 1603 3001 3215 3460 3506 3747 3754 3756 3759 3760 3760 3804 3810 3831 3836 3836 3840", "B3LYP-D4_atoms_Å": "Y 0.000 0.000 0.000; O -1.927 -0.716 -1.120; P -3.395 -0.890 -0.749; O -4.303 -0.711 -2.054; O -3.629 -2.400 -0.324; O -3.921 0.072 0.268; O 0.624 -2.159 -0.511; P -0.272 -3.304 -0.935; O -1.340 -3.641 0.078; O 0.583 -4.583 -1.336; O -0.896 -2.987 -2.365; O -1.715 1.430 0.878; O 0.949 0.569 2.149; O 2.405 0.005 -0.370; O 0.739 2.309 -0.215; O -0.978 -1.420 1.720; O 0.281 0.287 -2.388; H 0.769 1.053 -2.727; H 0.028 2.965 -0.294; H -1.199 -2.297 1.330; H 2.733 -0.897 -0.519; H -1.630 1.696 1.806; H 1.243 1.482 2.296; H -1.342 -2.110 -2.319; H -4.086 -1.317 -2.783; H 1.378 2.526 -0.912; H 0.917 -5.100 -0.584; H -2.783 -2.923 -0.159; H -0.564 0.273 -2.864; H 0.455 0.315 2.944; H 2.964 0.373 0.333; H -2.618 1.019 0.775; H -1.801 -1.085 2.109", "forms_compared_with_outer_waters": {"about": "Each is from its own search, and as DFT left it. Their free energies are by ωB97M-V and the learned potential's vibrations, and are unsure by about 10 kJ/mol. ", "forms": [{"form": "[Y(H₂PO₄)₂(H₂O)₆]⁺", "spin": "singlet", "shape": "square antiprismatic", "donors": {"phosphoryl O of H₂PO₄": 2, "H₂O": 6}, "the_ligands'_movable_protons_are_on": {"phosphoryl O": 4}, "free_energy_kJ_per_mol": 0}, {"form": "[Y(H₂PO₄)₂(H₂O)₇]⁺", "spin": "singlet", "shape": "capped square antiprismatic", "donors": {"phosphoryl O of H₂PO₄": 2, "H₂O": 7}, "the_ligands'_movable_protons_are_on": {"phosphoryl O": 4}, "free_energy_kJ_per_mol": 40}]}, "its_clusters_with_outer_waters": [{"hydrogen_bonds_given_to_the_outer_waters": 13, "hydrogen_bonds_taken_from_them": 8, "ωB97M-V_charge_on_them_e": 0.49, "B3LYP-D4_bonds_to_the_centre_Å": {"phosphoryl O of H₂PO₄": [2.308, 2.345], "H₂O": [2.408, 2.423, 2.452, 2.454, 2.474, 2.48]}, "ωB97M-V_chemical_potential_less_that_with_no_outer_waters_kJ_per_mol": -37.1}], "the_first_cluster's_B3LYP-D4_atoms_Å": "Y 0.000 0.000 0.000; O -1.825 -0.703 -1.227; P -3.321 -0.908 -1.027; O -4.040 -0.826 -2.434; O -3.609 -2.391 -0.587; O -3.946 0.080 -0.064; O 0.520 -2.285 -0.080; P -0.225 -3.614 -0.039; O -1.598 -3.514 0.585; O 0.588 -4.685 0.782; O -0.273 -4.228 -1.496; O -1.816 1.627 0.418; O 0.565 1.091 2.122; O 2.445 -0.017 0.216; O 0.637 2.245 -0.840; O -1.220 -1.072 1.778; O 0.858 -0.292 -2.247; H 1.664 0.232 -2.408; H -0.077 2.630 -1.395; H -1.462 -1.985 1.498; H 2.828 -0.806 -0.232; H -1.820 1.987 1.333; H 0.986 1.977 1.967; H -0.588 -3.587 -2.218; H -3.727 -0.030 -2.965; H 1.447 2.200 -1.399; H 1.557 -4.805 0.513; H -2.818 -2.858 -0.145; H 0.288 -0.146 -3.045; H -0.242 1.294 2.648; H 2.740 -0.085 1.157; H -2.675 1.141 0.328; H -2.045 -0.691 2.155; O -1.224 -2.531 -3.211; H -0.701 -2.102 -3.908; H -1.400 -1.805 -2.567; O -1.835 2.956 -1.945; H -2.112 3.885 -1.946; H -1.989 2.627 -1.027; O -5.091 2.395 -1.084; H -4.710 1.560 -0.730; H -4.361 2.788 -1.585; O -0.603 0.043 -4.511; H -0.156 0.632 -5.138; H -1.466 0.479 -4.314; O -1.854 1.919 3.160; H -2.076 2.644 3.762; H -2.605 1.284 3.184; O 3.040 -2.417 -1.024; H 2.069 -2.423 -0.826; H 3.109 -2.352 -1.988; O -2.976 1.227 -3.722; H -3.521 1.706 -4.365; H -2.635 1.909 -3.087; O 1.494 3.538 1.428; H 2.457 3.644 1.381; H 1.221 3.258 0.524; O 3.003 1.565 -1.998; H 3.211 1.155 -1.134; H 3.787 2.063 -2.271; O -3.658 -0.067 2.625; H -3.939 -0.070 1.676; H -4.246 -0.676 3.095; O 2.837 -0.237 2.915; H 3.459 0.369 3.345; H 1.975 0.237 2.913; O 3.083 -4.952 0.035; H 3.694 -5.011 0.786; H 3.246 -4.065 -0.369"}], "run_times": ["a search by a learned potential (OrbMol-v2, with a cheap continuum), with single points and forces by B3LYP-D4 in C-PCM water in PySCF, 2 runs (32 to 36 atoms): 915 to 1,313 s each on 16 vCPUs (AMD EPYC).", "relaxation of the likeliest forms by B3LYP-D4 in C-PCM water, in PySCF, 2 runs (32 to 36 atoms): 1,319 to 2,018 s each on 16 vCPUs (AMD EPYC, Intel Xeon).", "a search by a learned potential (OrbMol-v2, with a cheap continuum), with single points by B3LYP-D4 in C-PCM water in PySCF, 2 runs (3 to 7 atoms): 18 to 44 s each on 8 vCPUs (AMD EPYC).", "relaxation of the likeliest forms by B3LYP-D4 in C-PCM water, in PySCF, 2 runs (3 to 7 atoms): 17 to 50 s each on 4 vCPUs (AMD EPYC).", "vibrations by B3LYP-D4 in C-PCM water, in PySCF, 2 runs (3 to 7 atoms): 5 to 67 s each on 4 vCPUs (AMD EPYC).", "def2-TZVPD single points in PySCF, in four functionals in SMD water, and in ωB97M-V also in C-PCM and a vacuum, 4 runs (3 to 26 atoms): 11 to 1,188 s each on 4 vCPUs (AMD EPYC).", "def2-TZVPD single points in PySCF, in four functionals in SMD water, and in ωB97M-V also in C-PCM and a vacuum, 7 runs (29 to 33 atoms): 613 to 1,560 s each on 8 vCPUs (AMD EPYC, Intel Xeon).", "vibrations by B3LYP-D4 in C-PCM water, in PySCF, 2 runs (26 to 29 atoms): 1,282 to 1,582 s each on 16 vCPUs (AMD EPYC).", "vibrations by B3LYP-D4 in C-PCM water, in PySCF, 3 runs (30 to 33 atoms): 1,078 to 3,086 s each on 32 vCPUs (AMD EPYC).", "a search of outer waters by a learned potential (OrbMol-v2, with a cheap continuum), 7 runs (43 to 72 atoms): 651 to 2,047 s each on 32 vCPUs (AMD EPYC).", "relaxation with outer waters by B3LYP-D4 in C-PCM water, in PySCF, 4 runs (65 to 72 atoms): 805 to 2,111 s each on 32 vCPUs (AMD EPYC, Intel Xeon).", "def2-TZVPD single points in PySCF, in three functionals in SMD water, 2 runs (65 to 68 atoms): 1,121 to 1,261 s each on 32 vCPUs (AMD EPYC).", "vibrations with outer waters by B3LYP-D4 in C-PCM water, in PySCF, 13 runs (43 to 69 atoms): 1,238 to 7,247 s each on 32 vCPUs (AMD EPYC, Intel Xeon).", "relaxation with outer waters by B3LYP-D4 in C-PCM water, in PySCF, 3 runs (43 atoms): 320 to 361 s each on 16 vCPUs (AMD EPYC, Intel Xeon).", "def2-TZVPD single points in PySCF, in three functionals in SMD water, 3 runs (43 atoms): 411 to 801 s each on 16 vCPUs (AMD EPYC).", "a search for forms with more bound waters by a learned potential (OrbMol-v2, with a cheap continuum), with single points by B3LYP-D4 in C-PCM water in PySCF (36 atoms): 128 s on 16 vCPUs (AMD EPYC).", "def2-TZVPD single points in PySCF, in three functionals in SMD water, 2 runs (69 to 72 atoms): 1,246 to 1,445 s each on 60 vCPUs (Intel Xeon)."]}